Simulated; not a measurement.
{"formula": "SrMgBiF", "space_group": "P4/nmm", "property": "Seebeck coefficient against doping and temperature", "of": {"carriers": "holes"}, "method": {"name": "Boltzmann equation at a constant relaxation time, on HSE06's bands with spin–orbit coupling, as our own script fitted them to its levels and r²SCAN's", "program": "The DFT code and BoltzTraP2 26.3.1", "known_error": "In our tests on 16 doped crystals with gaps under 1 eV in r²SCAN, it missed 66 measured coefficients by 20 μV/K in the median, and nine in ten by under 70. Our checks add no k-points between the lines that a note describes, so a value can occasionally be off by several times what they show, above all where many bands cross near an edge, as in a supercell."}, "notes": ["Each mass is that of one parabolic band with as many holes and the same conductivity or Seebeck coefficient. Those are of the holes alone, and count the undoped crystal's own among them.", "While one sign of carrier conducts, the coefficient depends on how the relaxation time changes with energy, and not on its length. The second set of values has scattering in proportion to the density of states, which in doped crystals missed measurements by more, nearly always falling short, and sometimes had the wrong sign.", "Doping only moves the Fermi level in the static crystal's bands, which is crude at 10²¹ per cm³. Phonon drag and polarons are left out, and whether the crystal can be so doped or so heated isn't calculated.", "The remaining notes are on the crystal's structure and ground state.", "Without spin–orbit coupling, the gap in r²SCAN+rVV10 of a compound of Pb, Bi or Po can be far wider than the real one, as it is in PbTe and Bi₂Te₃.", "With spin–orbit coupling a gap in r²SCAN+rVV10 is usually too narrow, so it needn't be nearer the real one than the gap without."], "caution": "Some of these results are doubtful; see the notes after them.", "values": {"net_doping_per_cm3": [1e+18, 1e+19, 1e+20, 1e+21], "seebeck_coefficient_microvolt_per_K": {"300 K": [442, 245, 68, 51], "600 K": [518, 321, 143, 82], "900 K": [412, 391, 214, 105]}, "seebeck_coefficient_with_scattering_by_density_of_states_microvolt_per_K": {"300 K": [420, 225, 44, 42], "600 K": [478, 281, 86, 46], "900 K": [228, 319, 131, 55]}, "seebeck_coefficient_by_axis_microvolt_per_K": {"a": {"300 K": [442, 245, 67, 51], "600 K": [518, 321, 143, 82], "900 K": [429, 391, 214, 105]}, "c": {"300 K": [null, null, null, null], "600 K": [null, null, null, null], "900 K": [-420, null, null, null]}}, "conductivity_over_relaxation_time_1e18_per_ohm_m_s": {"300 K": [0.079, 0.79, 6.7, 42], "600 K": [0.068, 0.68, 5.9, 41], "900 K": [0.075, 0.58, 5.3, 41]}, "conductivity_over_relaxation_time_by_axis_1e18_per_ohm_m_s": {"a": {"300 K": [0.12, 1.2, 10, 62], "600 K": [0.1, 1.0, 8.8, 62], "900 K": [0.11, 0.86, 7.9, 61]}, "c": {"300 K": [null, null, null, null], "600 K": [null, null, null, null], "900 K": [0.0045, null, null, null]}}, "undoped_seebeck_coefficient_microvolt_per_K": {"600 K": -99, "900 K": -74}, "undoped_seebeck_coefficient_with_scattering_by_density_of_states_microvolt_per_K": {"600 K": -405, "900 K": -247}, "undoped_seebeck_coefficient_by_axis_microvolt_per_K": {"a": {"600 K": -56, "900 K": -34}, "c": {"600 K": -772, "900 K": -620}}, "undoped_conductivity_over_relaxation_time_1e18_per_ohm_m_s": {"600 K": 0.0023, "900 K": 0.051}, "undoped_conductivity_over_relaxation_time_by_axis_1e18_per_ohm_m_s": {"a": {"600 K": 0.0032, "900 K": 0.071}, "c": {"600 K": 0.00041, "900 K": 0.01}}, "undoped_carriers_of_each_sign_per_cm3": {"600 K": 1.4e+16, "900 K": 3.7e+17}, "fermi_level_below_the_valence_band_top_eV": {"300 K": [-0.07, -0.01, 0.1, 0.36], "600 K": [-0.2, -0.08, 0.08, 0.35], "900 K": [-0.34, -0.17, 0.03, 0.34]}, "conductivity_mass_in_electron_masses": {"300 K": [0.35, 0.36, 0.42, 0.67], "600 K": [0.41, 0.42, 0.48, 0.68], "900 K": [0.48, 0.49, 0.53, 0.69]}, "seebeck_mass_in_electron_masses": {"300 K": [0.67, 0.65, 0.5, 1.7], "600 K": [0.6, 0.6, 0.61, 1.4], "900 K": [0.71, 0.71, 0.78, 1.3]}, "highest_power_factor_over_relaxation_time_1e10_W_per_m_K2_s": {"300 K": 12, "600 K": 29, "900 K": 46}, "doping_at_that_power_factor_per_cm3": {"300 K": 8e+20, "600 K": 9e+20, "900 K": 9e+20}, "seebeck_coefficient_at_that_power_factor_microvolt_per_K": {"300 K": 60, "600 K": 90, "900 K": 114}, "with_a_coefficient_of_at_least_100_microvolt_per_K": {"highest_power_factor_over_relaxation_time_1e10_W_per_m_K2_s": {"300 K": 5.5, "600 K": 26}, "doping_at_that_power_factor_per_cm3": {"300 K": 2e+19, "600 K": 6e+20}, "seebeck_coefficient_at_that_power_factor_microvolt_per_K": {"300 K": 171, "600 K": 101}}, "gap_of_these_bands_eV": 0.78}, "structure": {"origin_choice": 2, "cell": {"a": 4.508, "c": 9.441}, "sites": [["Sr", "2c", 0.25, 0.25, 0.3763], ["Mg", "2a", 0.75, 0.25, 0], ["Bi", "2c", 0.25, 0.25, 0.8041], ["F", "2b", 0.75, 0.25, 0.5]], "relaxed_in": "r²SCAN+rVV10", "starting_structure": "a calculated one from the Alexandria database"}, "ground_state": {"method": "r²SCAN+rVV10", "program": "dft", "energy_above_hull_meV_per_atom": 14, "magnetic_order": "none"}, "notes_on_the_results": {"notes": ["The bands are r²SCAN's, corrected by a fit to HSE06's own levels at 54 k-points. Near the edges the fit misses a point that is left out of it by about 1 meV, on average.", "The bands have a gap of 0.78 eV, against a gap of 0.75 eV in r²SCAN with spin–orbit coupling. HSE06 was made self-consistent on a thin k-mesh, which can widen a narrow gap by about 0.05 eV.", "Within 0.3 eV of their top, the valence bands have maxima at Z (one valley). Valleys with a barrier of under 15 meV between them count as one. Where two bands cross, the interpolation can make the crossing look like a valley.", "The sums count the calculated bands' states within 1.2 eV of the band edges, with BoltzTraP2's limit on the Fermi function's argument (fd._FD_XMAX) set to 60. For the second set, our script finds the mean squared velocity at each energy in bins of 0.005 meV, on up to eight randomly shifted k-meshes.", "BoltzTraP2 interpolated the bands from 283 k-points that symmetry leaves distinct, and misses further points near the edges by about 1 meV. The crystal's lattice planes lie up to 9.4 Å apart, so each k-point near a band edge was put on a line of 12 across the zone, at right angles to those planes. As a check, the sums were repeated with lines of half as many, and with a Fourier series that is smoother from one line to the next, each time with other random shifts. That changes the given tables of Seebeck coefficients and conductivities by 1% or less, with a coefficient's size taken as at least 86 μV/K and at most 500. The values along an axis are null wherever it conducts under 2% as well as the best, since the fit's errors of a few meV can exceed the bands' own dispersion along it.", "The undoped crystal's own electrons and holes change the coefficient by 10 μV/K or more up to 10¹⁸ per cm³ at 900 K, and the second set's often at heavier doping and lower temperature too. Those values hang on the gap, and on giving electrons and holes the same relaxation time.", "The undoped values hang on the gap, and the coefficient above all on the assumption that electrons and holes have the same relaxation time. At 600 K they hold only for a perfect crystal, since a real one's defects can outnumber so few carriers. At 300 K so few carriers cross the gap that they aren't given.", "The values without an axis are for grains of all orientations side by side. It can conduct under 5% as well along c as it does at best, so the coefficient there is of little use, and a few carriers of the other sign can set it.", "The highest power factor is sought among the dopings of 10¹⁷ to 10²¹ per cm³ that give the coefficient the carriers' own sign, and leave the Fermi level within 0.5 eV of the gap. At 300 and 600 K its coefficient is under 100 μV/K in size, so the carriers' own conduction of heat would leave a poor thermoelectric."]}, "run_times": {"this_property": ["r²SCAN single point, 2 runs (8 atoms): 7 s (75 k-points) and 8 s (192 k-points) on 4 vCPUs (AMD EPYC).", "r²SCAN single point with band energies, 3 runs (8 atoms, 75 k-points): from 7 s (bands at 13 k-points) to 13 s (bands at 59 k-points) on 4 vCPUs (AMD EPYC), summing to 30 s.", "r²SCAN+SOC single point with band energies, 3 runs (8 atoms, 75 k-points): from 12 s (bands at 30 k-points) to 23 s (bands at 80 k-points) on 16 vCPUs (Intel Xeon), summing to 58 s.", "r²SCAN+SOC single point with band energies, 4 runs (8 atoms, 75 k-points): from 22 s (bands at 7 k-points) to 37 s (bands at 12 k-points) on 4 vCPUs (Intel Xeon), summing to 1.8 min.", "Gaussian-process model of a hybrid's correction to the bands, 3 runs: 1 s each on 4 vCPUs (AMD EPYC), summing to 3 s.", "HSE06+SOC single point with band energies, 2 runs (8 atoms, 18 k-points, light settings): 36 s (bands at 20 k-points) and 94 s (bands at 28 k-points) on 16 vCPUs.", "r²SCAN+SOC single point with band energies (8 atoms, 75 k-points, bands at 103 k-points): 27 s on 16 vCPUs (Intel Xeon).", "BoltzTraP2, band interpolation and Boltzmann transport, 3 runs (8 atoms, 5 bands): from 13 s (283 irreducible k-points) to 19 s (223 irreducible k-points) on 4 vCPUs (AMD EPYC), summing to 50 s.", "BoltzTraP2, band interpolation and search for valleys (8 atoms, 5 bands, 186 irreducible k-points): 9 s on 4 vCPUs (AMD EPYC).", "Together these used 72 vCPU-minutes."]}}